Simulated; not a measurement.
{"material": "amorphous SiO₂/largely crystalline HfO₂ with an oxide layer of 75% Sn and 25% Sr", "family": "dipole layers between amorphous silica and largely crystalline hafnia", "design": {"dopant": "Sr", "codopant": "Sn", "share": 75}, "added_cations_1e14_per_cm2": {"Sn": 5.44, "Sr": 1.81}, "method": "Learned potentials made this structure. NEP89 quenched the two films, and PET-MAD relaxed them, and then, with every mass set to 25 u, melted the middle of the stack at 5000 K, held it at 3200 K for 4.5 ps, cooled it to 1400 K in 9 ps and then to 100 K, and relaxed it. r²SCAN at 500 eV (PAW, Γ point, dipole correction) then relaxed it for up to 12 steps, towards 0.12 eV/Å. Atoms tagged 0 stayed where the potentials put them, and those tagged 2 moved as one body. The undoped stacks' and crystalline oxides' values were calculated beforehand in the DFT code, with the same PAW files. A threshold shift is the vacuum step of a blank, which is the same stack with a layer of HfO₂, less this stack's.", "check_against_measurements": "This method missed its check: for six elements, differences between mean shifts were 0.32 V off, where 0.25 was allowed and predicting no change gives 0.44. That supports a large change's direction, and not its size. The other quantities are unchecked. No measured shift was compared for Sn. Measured with Sr alone, in other stacks: the most negative of five caps of unknown dose (Kirsch et al., Applied Physics Letters, 2008), whose shifts were 0.25 to 0.6 V in size (Sivasubramani et al., VLSI Symposium 2007).", "limits": "There is no silicon channel, gate metal or fixed charge, and the layer was put at the interface by hand. The potentials have no explicit long-range electrostatics. PET-MAD's energies favour large dipoles more than r²SCAN's do, so it probably exaggerates differences between layers. The slab's free faces can set its gap. The melt's height is fixed by an assumed volume for each oxide, which the added thickness mostly repeats.", "note": "This is one small glass. Its step scatters from glass to glass by 0.6 to 1.2 V, depending on the layer, so only the mean of many is a prediction. A state's shares are as the DFT code divides it among the atoms, and another division would give other shares.", "zero_of_the_shifts": "The blank only adds HfO₂ to HfO₂, which should shift nothing, yet its vacuum step lies 0.26 ± 0.05 V from that of the stack with no layer, for an unknown cause. So the zero of these shifts is unsure by about that much, and those from the blank were mostly more negative than the measured ones.", "threshold_shift_of_all_cells_V": {"mean": -0.288, "standard_error": 0.073, "cells": 123, "mean_from_the_stack_with_no_layer": -0.022}, "r2SCAN": {"vacuum_step_hafnia_less_silica_eV": -2.874, "slab_gap_eV": 1.479, "highest_filled_state_shares": {"O": 0.95, "Si": 0.03, "Hf": 0.0, "Sn": 0.0, "Sr": 0.01}, "lowest_empty_state_shares": {"O": 0.58, "Si": 0.03, "Hf": 0.04, "Sn": 0.34, "Sr": 0.01}, "threshold_shift_V": 1.478, "largest_force_left_eV_per_angstrom": 0.065, "dopants": {"Sn": {"effective_coordination_number": 5.0, "oxygen_bond_angstrom": 2.041, "share_of_its_oxygens_on_Si": 0.6, "share_of_its_oxygens_on_Hf": 0.4}, "Sr": {"effective_coordination_number": 4.18, "oxygen_bond_angstrom": 2.414, "share_of_its_oxygens_on_Si": 0.78, "share_of_its_oxygens_on_Hf": 0.22}}, "Si_O_Si_bridges": 40, "oxygens_on_one_Si": 17, "O_O_bonds": 0}, "structure_from_the_learned_potentials": {"cell_angstrom": [10.5, 10.5, 29.0], "elements": "O O Si O Si O O O O O Si Si O O O O O O O Si O O Si O O O O O Si O O O O Si O Si O Si O O Si O O O Si O O O Si O Si Si Si Si Si O O O O O O O O O Si Si Si Si O Si O Si O O O Hf O O O O O O O Hf Hf O O O O O Hf Hf O O O O O O Hf Hf O O Hf O Hf O O Hf Hf O Hf Hf O O Hf O Hf O O Hf O O O O O O Hf O Hf O O Hf O O O Hf O Hf Hf O O Hf Hf O O Sn O O Sn O O O O O Sr O Sr Sn O Sn O O O O Sn Sn", "tags": "1110110010000111110001001100101010111010100110110100000000110000011111112122121211122221112122111121111112211221122212222121222211221112112221121111111111111111111111", "positions_angstrom": [[0.485, 3.572, 11.723], [10.169, 4.28, 9.264], [1.316, 0.771, 9.297], [2.556, 7.418, 8.606], [0.204, 0.313, 12.444], [7.631, 8.228, 16.816], [2.048, 0.667, 7.779], [3.734, 3.728, 5.846], [1.56, 9.648, 9.606], [0.396, 8.59, 7.562], [4.088, 7.032, 8.256], [5.14, 9.681, 6.727], [4.251, 5.845, 7.168], [9.123, 0.665, 13.054], [4.849, 7.72, 12.151], [5.56, 5.018, 11.866], [0.301, 7.499, 10.089], [2.309, 7.896, 11.712], [7.866, 5.01, 7.456], [4.957, 4.532, 6.53], [5.914, 10.472, 7.928], [8.115, 0.039, 9.395], [1.022, 4.642, 8.419], [4.654, 8.32, 7.466], [6.895, 10.136, 14.44], [6.137, 8.925, 10.018], [7.579, 8.41, 7.757], [7.849, 2.363, 8.196], [9.078, 8.267, 15.991], [9.134, 9.117, 5.685], [0.702, 2.012, 16.229], [1.551, 3.405, 7.507], [6.857, 4.471, 9.732], [1.189, 8.236, 8.91], [5.458, 10.236, 12.315], [0.71, 7.729, 11.651], [7.367, 8.326, 12.179], [7.139, 3.821, 8.276], [4.396, 3.652, 10.04], [9.204, 5.132, 5.314], [2.839, 3.395, 10.376], [6.347, 9.361, 5.651], [3.873, 10.435, 6.054], [2.124, 4.717, 9.655], [5.898, 8.824, 11.611], [7.524, 7.031, 5.57], [8.782, 4.894, 11.538], [8.882, 2.404, 10.565], [2.306, 0.413, 6.196], [0.92, 0.687, 13.867], [7.704, 5.474, 5.908], [7.001, 9.549, 8.752], [0.225, 5.644, 5.701], [2.143, 3.384, 5.966], [7.676, 8.526, 6.132], [5.615, 3.677, 7.747], [6.231, 4.824, 5.501], [2.024, 1.841, 5.462], [4.85, 6.328, 9.56], [10.325, 1.224, 8.702], [0.423, 7.21, 5.245], [0.58, 5.734, 7.295], [1.295, 9.807, 5.53], [1.266, 4.502, 5.136], [0.193, 8.676, 5.97], [5.389, 4.916, 10.242], [9.654, 3.847, 10.781], [8.832, 1.51, 9.214], [0.299, 6.509, 12.61], [5.575, 0.543, 13.727], [3.125, 8.351, 14.169], [3.386, 7.494, 12.89], [9.23, 7.019, 22.029], [4.052, 3.141, 19.959], [7.481, 9.772, 23.802], [5.734, 8.483, 23.423], [8.089, 1.855, 15.965], [2.235, 4.499, 21.839], [4.006, 10.397, 20.06], [3.985, 2.089, 23.861], [7.354, 5.662, 20.209], [4.67, 0.228, 15.068], [9.336, 0.49, 18.128], [9.237, 3.24, 23.427], [0.482, 0.655, 22.328], [5.739, 4.491, 21.842], [0.486, 2.089, 23.856], [5.483, 7.882, 19.061], [0.526, 0.512, 20.206], [0.931, 4.527, 14.785], [9.232, 8.484, 23.421], [9.253, 9.865, 19.779], [3.978, 9.773, 23.797], [7.482, 7.332, 23.849], [7.509, 3.157, 19.721], [2.301, 2.966, 17.932], [6.331, 0.084, 17.84], [5.909, 5.528, 17.908], [7.482, 5.9, 22.322], [7.707, 1.863, 17.986], [4.522, 8.269, 16.678], [3.946, 5.696, 19.886], [4.007, 6.824, 18.044], [7.797, 8.504, 19.68], [2.109, 9.662, 19.65], [3.98, 7.334, 23.848], [3.983, 4.529, 23.794], [2.357, 4.193, 19.684], [0.58, 1.774, 18.327], [0.478, 9.774, 23.793], [3.981, 5.902, 22.322], [7.331, 6.896, 18.628], [7.47, 0.515, 20.177], [7.487, 2.087, 23.864], [3.983, 0.655, 22.335], [0.484, 4.53, 23.79], [5.31, 4.198, 16.276], [5.736, 9.742, 21.844], [2.233, 7.022, 22.025], [5.737, 3.237, 23.429], [2.236, 1.769, 22.04], [2.437, 7.915, 18.636], [5.732, 7.016, 22.032], [0.242, 8.507, 19.696], [2.23, 9.745, 21.839], [9.235, 4.494, 21.839], [2.236, 3.241, 23.425], [5.736, 1.766, 22.047], [5.881, 9.74, 19.711], [5.583, 2.095, 13.373], [9.233, 1.77, 22.043], [7.484, 0.652, 22.336], [0.487, 5.688, 20.212], [9.139, 5.925, 18.365], [0.577, 3.16, 19.891], [2.232, 8.486, 23.418], [1.76, 5.405, 17.95], [5.71, 4.127, 19.666], [0.482, 5.904, 22.317], [7.487, 4.528, 23.797], [9.227, 9.745, 21.842], [9.289, 4.294, 19.69], [0.512, 6.881, 18.526], [0.483, 7.334, 23.844], [2.34, 1.991, 9.845], [8.516, 9.261, 13.446], [6.052, 4.668, 14.548], [10.405, 9.085, 12.37], [4.62, 3.894, 13.244], [8.695, 7.576, 14.555], [3.209, 5.836, 13.189], [0.639, 0.809, 11.06], [5.942, 2.948, 17.7], [9.384, 3.064, 18.065], [2.387, 9.976, 15.611], [1.818, 0.146, 18.002], [7.568, 5.906, 13.029], [9.768, 1.281, 15.103], [2.934, 3.528, 12.094], [1.397, 4.86, 12.89], [9.462, 9.759, 15.363], [10.333, 7.777, 16.826], [3.753, 3.334, 15.134], [3.752, 5.398, 16.574], [5.93, 9.522, 16.209], [2.114, 4.029, 16.248]]}, "structure_after_r2SCAN": {"cell_angstrom": [10.5, 10.5, 29.0], "elements": "O O Si O Si O O O O O Si Si O O O O O O O Si O O Si O O O O O Si O O O O Si O Si O Si O O Si O O O Si O O O Si O Si Si Si Si Si O O O O O O O O O Si Si Si Si O Si O Si O O O Hf O O O O O O O Hf Hf O O O O O Hf Hf O O O O O O Hf Hf O O Hf O Hf O O Hf Hf O Hf Hf O O Hf O Hf O O Hf O O O O O O Hf O Hf O O Hf O O O Hf O Hf Hf O O Hf Hf O O Sn O O Sn O O O O O Sr O Sr Sn O Sn O O O O Sn Sn", "tags": "1110110010000111110001001100101010111010100110110100000000110000011111112122121211122221112122111121111112211221122212222121222211221112112221121111111111111111111111", "positions_angstrom": [[0.437, 3.556, 11.796], [10.192, 4.261, 9.283], [1.335, 0.795, 9.277], [2.556, 7.418, 8.606], [0.311, 0.444, 12.347], [7.817, 8.5, 16.662], [2.048, 0.667, 7.779], [3.734, 3.728, 5.846], [1.549, 9.654, 9.61], [0.396, 8.59, 7.562], [4.088, 7.032, 8.256], [5.14, 9.681, 6.727], [4.251, 5.845, 7.168], [9.244, 0.846, 12.908], [4.908, 7.83, 12.235], [5.613, 5.16, 11.816], [0.313, 7.507, 10.093], [2.376, 7.963, 11.672], [7.866, 5.01, 7.456], [4.957, 4.532, 6.53], [5.914, 10.472, 7.928], [8.107, 0.04, 9.417], [1.022, 4.642, 8.419], [4.654, 8.32, 7.466], [6.998, 10.396, 14.255], [6.114, 8.91, 9.987], [7.579, 8.41, 7.757], [7.849, 2.363, 8.196], [9.245, 8.536, 15.818], [9.134, 9.117, 5.685], [0.855, 2.213, 16.063], [1.551, 3.405, 7.507], [6.893, 4.492, 9.724], [1.189, 8.236, 8.91], [5.462, 10.369, 12.186], [0.774, 7.825, 11.618], [7.403, 8.501, 12.121], [7.139, 3.821, 8.276], [4.452, 3.701, 10.044], [9.204, 5.132, 5.314], [2.895, 3.424, 10.324], [6.347, 9.361, 5.651], [3.873, 10.435, 6.054], [2.136, 4.745, 9.651], [5.903, 8.918, 11.574], [7.524, 7.031, 5.57], [8.808, 4.925, 11.52], [8.877, 2.401, 10.563], [2.306, 0.413, 6.196], [1.042, 0.848, 13.743], [7.704, 5.474, 5.908], [7.001, 9.549, 8.752], [0.225, 5.644, 5.701], [2.143, 3.384, 5.966], [7.676, 8.526, 6.132], [5.615, 3.677, 7.747], [6.231, 4.824, 5.501], [2.024, 1.841, 5.462], [4.874, 6.375, 9.552], [10.323, 1.229, 8.686], [0.423, 7.21, 5.245], [0.58, 5.734, 7.295], [1.295, 9.807, 5.53], [1.266, 4.502, 5.136], [0.193, 8.676, 5.97], [5.435, 4.975, 10.206], [9.649, 3.838, 10.786], [8.831, 1.509, 9.204], [0.355, 6.616, 12.592], [5.627, 0.728, 13.552], [3.057, 8.375, 14.17], [3.412, 7.56, 12.884], [9.454, 7.348, 21.805], [4.253, 3.453, 19.775], [7.704, 10.101, 23.578], [5.956, 8.812, 23.199], [8.241, 2.118, 15.817], [2.458, 4.828, 21.615], [4.225, 10.674, 19.841], [4.208, 2.418, 23.637], [7.57, 5.967, 20.0], [4.751, 0.399, 14.906], [9.546, 0.744, 17.921], [9.46, 3.57, 23.203], [0.705, 0.984, 22.104], [5.962, 4.82, 21.618], [0.71, 2.418, 23.632], [5.675, 8.168, 18.847], [0.738, 0.802, 19.988], [1.009, 4.679, 14.689], [9.454, 8.813, 23.197], [9.472, 10.124, 19.564], [4.201, 10.102, 23.573], [7.705, 7.661, 23.625], [7.734, 3.463, 19.562], [2.493, 3.222, 17.761], [6.497, 0.354, 17.638], [6.116, 5.781, 17.708], [7.706, 6.229, 22.098], [7.912, 2.126, 17.856], [4.818, 8.406, 16.407], [4.145, 6.0, 19.676], [4.219, 7.088, 17.816], [7.997, 8.784, 19.482], [2.331, 9.937, 19.427], [4.203, 7.663, 23.624], [4.206, 4.858, 23.57], [2.55, 4.486, 19.483], [0.779, 2.046, 18.144], [0.701, 10.104, 23.569], [4.204, 6.232, 22.098], [7.521, 7.181, 18.413], [7.693, 0.819, 19.931], [7.71, 2.416, 23.64], [4.206, 0.984, 22.111], [0.707, 4.859, 23.566], [5.462, 4.377, 16.14], [5.96, 10.071, 21.62], [2.456, 7.351, 21.801], [5.96, 3.567, 23.205], [2.458, 2.099, 21.816], [2.649, 8.207, 18.367], [5.955, 7.345, 21.808], [0.471, 8.789, 19.488], [2.453, 10.074, 21.615], [9.458, 4.824, 21.615], [2.459, 3.57, 23.201], [5.959, 2.095, 21.823], [6.094, 10.012, 19.497], [5.618, 2.269, 13.178], [9.456, 2.099, 21.819], [7.707, 0.982, 22.112], [0.708, 6.004, 19.996], [9.34, 6.228, 18.153], [0.78, 3.459, 19.712], [2.455, 8.815, 23.194], [1.9, 5.652, 17.735], [5.925, 4.417, 19.47], [0.705, 6.234, 22.093], [7.71, 4.857, 23.573], [9.45, 10.074, 21.618], [9.501, 4.603, 19.477], [0.723, 7.178, 18.295], [0.706, 7.663, 23.62], [2.42, 2.025, 9.776], [8.599, 9.47, 13.297], [6.18, 4.802, 14.424], [10.496, 9.217, 12.292], [4.655, 4.054, 13.141], [8.836, 7.805, 14.418], [3.253, 5.896, 13.128], [0.74, 0.922, 10.968], [6.142, 3.184, 17.592], [9.581, 3.339, 17.888], [2.452, 10.165, 15.457], [2.046, 0.43, 17.81], [7.651, 6.08, 12.938], [9.899, 1.537, 14.93], [2.946, 3.598, 12.039], [1.417, 4.937, 12.773], [9.54, 10.031, 15.203], [10.537, 8.095, 16.625], [3.874, 3.507, 15.029], [3.925, 5.603, 16.425], [6.104, 9.788, 16.021], [2.272, 4.28, 16.089]]}, "run_times": ["melt and quench of 2 cells with the learned potential PET-MAD, 64 runs (166 atoms): 2,169 to 5,450 s each on 4 vCPUs (AMD EPYC, Intel Xeon).", "r²SCAN relaxation, 127 runs (166 atoms): 110 to 1,096 s each on 16 vCPUs (AMD EPYC, Intel Xeon).", "HSE06 single point, 4 runs (166 atoms): 696 to 1,161 s each on 16 vCPUs (Intel Xeon)."]}